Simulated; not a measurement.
{"formula": "C13H8AgF3N2O3S2", "space_group": "P-1", "property": "point defect", "of": {"defect": "O vacancy", "site": ["O", "2i", 0.2898, 0.5266, 0.6436]}, "method": {"name": "DD-RSH-CAM supercell at one k-point, with the atoms held where r²SCAN+rVV10 left them after a search in PBEsol, and corrected for its size", "program": "VASP 6.6.1, with our DFT code for the band gap and the permittivities, and pydefect 0.10.1 for the correction", "known_error": "Seven anion vacancies' levels were 0.2 eV from measured ones on average."}, "notes": ["Charges from +2 to −2 were calculated, in a supercell of 128 atoms whose images lie 11.4 Å apart. There, at one mean-value k-point, away from Γ, VASP relaxed nine defect structures with PBEsol, and then, with r²SCAN+rVV10, the best at each charge that the defect held. A relaxation stops, often at its first step in the second functional, once it is predicted to gain under 4 meV more in the first or 8 meV in the second, and that gain is counted. One that runs out of steps may have up to 50 meV left. The size correction (after Kumagai and Oba) uses a static permittivity of 3.4 to 4.6 by axis. Of three sites it is on the one that is lowest at a charge of 0, by 0.04 and 0.08 eV in PBEsol. Its other charges were started only there, and on another site its levels may differ.", "In our tests on nine oxides of Zn, Cd or main-group metals, DD-RSH-CAM's gap was always wider than the measured one, by 0.7 eV on average. So this gap may be too wide, and levels may lie nearer one edge or both than is given.", "The remaining notes are on the crystal's structure and ground state.", "r²SCAN+rVV10 puts Cu's and Ag's filled d levels too high, so such a compound's gap is typically 0.6 to 1.1 eV too narrow, and can close."], "caution": "Some of these results are doubtful; see the notes after them.", "values": {"host_band_gap_eV": 4.89, "stable_charges": [0], "transition_levels": []}, "structure": {"cell": {"a": 7.96, "b": 9.724, "c": 10.218, "alpha": 110.65, "beta": 100.42, "gamma": 97.08}, "sites": [["Ag", "2i", 0.2142, 0.3489, 0.3733], ["C", "2i", 0.0125, 0.9818, 0.1951], ["C", "2i", 0.0036, 0.7646, 0.3216], ["C", "2i", 0.1, 0.1565, 0.8742], ["C", "2i", 0.1054, 0.2633, 0.811], ["C", "2i", 0.1227, 0.0123, 0.3291], ["C", "2i", 0.1188, 0.9028, 0.3901], ["C", "2i", 0.2488, 0.5283, 0.1767], ["C", "2i", 0.3257, 0.6336, 0.1313], ["C", "2i", 0.3305, 0.1374, 0.5305], ["C", "2i", 0.3881, 0.7998, 0.833], ["C", "2i", 0.4377, 0.6383, 0.4013], ["C", "2i", 0.4667, 0.7437, 0.2255], ["C", "2i", 0.474, 0.2534, 0.6361], ["O", "2i", 0.1065, 0.6209, 0.8111], ["O", "2i", 0.113, 0.7081, 0.6149], ["O", "2i", 0.2898, 0.5266, 0.6436], ["N", "2i", 0.2407, 0.1446, 0.4125], ["N", "2i", 0.3042, 0.5306, 0.3096], ["H", "2i", 0.0147, 0.0667, 0.149], ["H", "2i", -0.0004, 0.682, 0.37], ["H", "2i", 0.1371, 0.4414, 0.1077], ["H", "2i", 0.187, 0.1818, 0.9781], ["H", "2i", 0.1964, 0.3701, 0.8654], ["H", "2i", 0.2735, 0.6295, 0.0243], ["H", "2i", 0.4743, 0.639, 0.5091], ["H", "2i", 0.4694, 0.1739, 0.8081], ["S", "2i", 0.2033, 0.6463, 0.7115], ["S", "2i", 0.2726, 0.9706, 0.5525], ["F", "2i", 0.3308, 0.9179, 0.9122], ["F", "2i", 0.4863, 0.7522, 0.9232], ["F", "2i", 0.4915, 0.8459, 0.7605]], "relaxed_in": "r²SCAN+rVV10", "starting_structure": "a measured one from the Crystallography Open Database"}, "ground_state": {"method": "r²SCAN+rVV10", "program": "our DFT code", "energy_above_hull_meV_per_atom": 294, "magnetic_order": "none"}, "notes_on_the_results": {"notes": ["VASP then ran DD-RSH-CAM on two of the defect's structures and on the perfect cell, with the atoms held. Those are the states that were stable in r²SCAN or might become so, and the hybrid hasn't tested any other charge. The valence-band top is the perfect cell's highest level, moved by r²SCAN's step from its k-point to the true top, and the gap of 4.9 eV is DD-RSH-CAM's by our DFT code. DD-RSH-CAM's share of exact exchange falls from 100% at short range to 33% at long range, which is the inverse of the crystal's electronic permittivity, and is half way between at 0.4 Å.", "The defect is neutral at every Fermi level, with no level found in the gap. No positive state was found to be stable in the gap (though the crossing (+1/0) lies only 0.03 eV inside the valence band). No negative state was found to be stable in the gap.", "Counting from the valence-band top, the study from r²SCAN+rVV10's energies, in HSE06's gap of 3.4 eV, has no level in the gap.", "At a charge of 0, its nearest S (at first 1.45 Å away) moves about 0.35 Å inwards.", "At a charge of +1, DD-RSH-CAM leaves a force of 4.9 eV/Å, net of any in the perfect cell, on an atom of a localised state that misses being stable by 0.03 eV, so that state might gain up to some tenths of an eV by relaxing.", "The remaining notes are on the crystal's structure and ground state.", "Its volume ends 6% smaller than in the measured structure from which it began. The calculation leaves out thermal and zero-point expansion."]}, "run_times": {"this_property": ["Our DFT code, r²SCAN DFPT permittivity and Born charges with their ground state (64 atoms, 36 k-points, further k-points of its own for the field's response): 83 s on 16 vCPUs (Intel Xeon).", "Our DFT code, RPA@r²SCAN dielectric matrix at one q-point with its ground state (64 atoms, 1 k-point, 2,973 empty bands, 100 eV screening cutoff): 68 s on 16 vCPUs (AMD EPYC).", "Our DFT code, DD-RSH-CAM single point (64 atoms, 12 k-points): 4.9 min on 32 vCPUs (Intel Xeon).", "Our DFT code, DD-RSH-CAM's screened stand-in single point with band energies (64 atoms, 12 k-points, bands at 2 k-points): 8.4 min on 32 vCPUs (Intel Xeon).", "Our DFT code, r²SCAN single point, 2 runs (64 atoms): 12 s (18 k-points) and 35 s (80 k-points) on 16 vCPUs (AMD EPYC).", "Our DFT code, r²SCAN single point with band energies, 3 runs (64 atoms): from 25 s (36 k-points, bands at 4 k-points) to 35 s (18 k-points, bands at 65 k-points) on 16 vCPUs, summing to 86 s.", "Our DFT code, HSE06 single point with band energies (64 atoms, 12 k-points, bands at 2 k-points): 6.7 min on 32 vCPUs (Intel Xeon).", "Our DFT code, r²SCAN DFPT Γ-point phonons, permittivity and Born charges with their ground state (64 atoms, 36 k-points, further k-points of its own for the field's response): 3.7 min on 16 vCPUs (AMD EPYC).", "pydefect, finite-size charge corrections, 8 runs: 2 to 4 s each on 4 vCPUs, summing to 19 s.", "Its runs, timed or not, include those on the perfect crystal, and the semilocal search for the defect's structures."]}}